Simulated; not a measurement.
{"formula": "C20H20Cl2CoN4O10", "space_group": "P-1", "property": "band gap and magnetic moments under pressure", "method": {"name": "r²SCAN+rVV10, from cells of slightly less and more volume with the shape and atoms relaxed, at 0 K", "program": "dft", "known_error": "In our tests of r²SCAN on nine mostly stiff crystals without moments, the gap's dE/d ln V was on average 1.0 eV from the measured one and its dE/dP 7 meV per GPa, though a soft crystal's error per GPa can be many times that, and those tests say nothing of a magnet's slopes."}, "notes": ["The remaining notes are on the crystal's structure and ground state.", "Without a U, the gap in r²SCAN+rVV10 of a compound with moments on an open d shell can be several times too narrow.", "r²SCAN+rVV10 can choose the wrong magnetic order, or give one to a crystal that really has none."], "caution": "The crystal's structure or ground state is in some doubt; see the notes after the results.", "structure": {"cell": {"a": 7.339, "b": 8.563, "c": 9.946, "alpha": 106.79, "beta": 94.82, "gamma": 107.31}, "sites": [["N", "2i", 0.0973, 0.7166, 0.2459], ["N", "2i", 0.1778, 0.191, 0.187], ["H", "2i", 0.0918, 0.0348, 0.3091], ["H", "2i", 0.129, 0.7957, 0.1142], ["H", "2i", 0.1251, 0.4904, 0.8969], ["H", "2i", 0.2014, 0.6512, 0.7298], ["H", "2i", 0.2543, 0.7718, 0.5875], ["H", "2i", 0.2597, 0.8472, 0.0021], ["H", "2i", 0.281, 0.3683, 0.0844], ["H", "2i", 0.3139, 0.9098, 0.4046], ["H", "2i", 0.3114, 0.2391, 0.5306], ["H", "2i", 0.4928, 0.4104, 0.7057], ["Co", "1a", 0, 0, 0], ["C", "2i", 0.0196, 0.5451, 0.4469], ["C", "2i", 0.0436, 0.4367, 0.7882], ["C", "2i", 0.0867, 0.5264, 0.6928], ["C", "2i", 0.1656, 0.7064, 0.4819], ["C", "2i", 0.1887, 0.1587, 0.3108], ["C", "2i", 0.1994, 0.7859, 0.3793], ["C", "2i", 0.2927, 0.3447, 0.1854], ["C", "2i", 0.3128, 0.2752, 0.435], ["C", "2i", 0.4213, 0.4683, 0.3047], ["C", "2i", 0.4339, 0.4355, 0.4345], ["O", "2i", 0.1319, 0.8326, 0.0257], ["O", "2i", 0.1872, 0.1117, 0.8697], ["O", "2i", 0.3701, 0.1073, 0.6863], ["O", "2i", 0.4026, 0.9493, 0.8415], ["O", "2i", 0.4728, 0.7433, 0.0722], ["Cl", "2i", 0.3746, 0.1062, 0.8313]], "relaxed_in": "r²SCAN+rVV10", "starting_structure": "a measured one from the Crystallography Open Database"}, "values": {"gap_slope_with_pressure_meV_per_GPa": null, "gap_slope_with_log_volume_eV": null, "least_direct_gap_slope_with_log_volume_eV": null, "log_moment_slope_with_log_volume": null, "hydrostatic_bulk_modulus_GPa": null}, "ground_state": {"method": "r²SCAN+rVV10", "program": "dft", "energy_above_hull_meV_per_atom": 506, "band_gap_eV": 1.38, "magnetic_order": "ferromagnetic", "kind_of_order_is_decided_in_this_method": false}, "notes_on_the_results": {"notes": ["Under pressure the structure rearranges, with atoms moving by up to 0.16 Å, so the numbers that follow may be far off, and don't count as results. With 2% less and more volume (steps of 0.02 in ln V), and the shape and atoms relaxed, in the same magnetic order, the pressure changes by +0.26 and −0.29 GPa, which is a bulk modulus of 13.7 GPa. Each 1% of volume changes a by 0.47%, b by 0.34% and c by 0.36%, and the angles too. The r²SCAN+rVV10 gap changes by −6 meV when squeezed and by +40 meV when stretched. Those make no single slope. The squeezed side alone gives a dE/d ln V of 0.30 eV and the stretched side 2.01, and neither counts as a result. The least direct gap changes by −31 meV when squeezed and by +41 meV when stretched. Those make no single slope. The squeezed side alone gives a dE/d ln V of 1.56 eV and the stretched side 2.03, and neither counts as a result. The integral of the spin density's size, which is 0.05 μB per atom, changes by −0.47% when squeezed and by +0.13% when stretched, so d ln m/d ln V is 0.15. The net moment doesn't change.", "The remaining notes are on the crystal's structure and ground state.", "The magnetic order is undecided, since the lowest states are too close to rank with confidence. The spins lie 7.3 Å or more apart and hardly couple, so they would be paramagnetic at all but the lowest temperatures.", "With one of its ions in another spin state, the crystal lies about as low, and the real one may be in that state."]}, "run_times": {"this_property": ["r²SCAN+rVV10 relaxation in a fixed cell, 11 runs (57 atoms, 80 k-points, spin-polarised): from 72 s (1 step) to 8.5 min (15 steps) on 16 vCPUs (AMD EPYC), summing to 56 min.", "r²SCAN+rVV10 single point with band energies, 3 runs (57 atoms, 80 k-points, bands at 67 k-points, spin-polarised): 91 to 99 s each on 16 vCPUs (AMD EPYC), summing to 4.7 min.", "Together these used 16 vCPU-hours."]}}